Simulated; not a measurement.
{"material": "amorphous Er₀.₅Ga₀.₅O₀.₉₁N₀.₃₉ on 4H-SiC", "family": "amorphous insulators on GaN and silicon carbide", "design": {"channel": "4H-SiC", "host": "Er", "guest": "Ga", "share": 0.5, "nitrogen": 0.3}, "what": "one periodic stack of amorphous Er₀.₅Ga₀.₅O₀.₉₁N₀.₃₉ and 4H-SiC(0001), with two interfaces", "formula": "Er24Ga24C120H24N22O51Si120", "method": "Quenched from the melt with the learned potential PET-MAD, and partly relaxed in r²SCAN (our DFT code) with the channel's inner planes held. The barriers use this stack's line-up, HSE06 edges for the channel, and dielectric-dependent PBE0 edges for the vibrating glass. The channel is two mirrored halves, whose backs are capped with hydrogen and face each other across a gap.", "check_against_measurements": {"summary": "Barriers for holes were compared with 18 photoemission values from three groups, mostly of simple oxides on GaN. A change of insulator within one group's values was 0.63 eV off, against 1.03 eV for predicting no change, but among the metal oxides alone it was hardly better than predicting no change. Barriers for electrons failed the same check (1.6 eV off, no better than no change), and oxynitrides, the interface's own dipole and the other properties are unchecked.", "properties": {"barrier for holes": {"bar": "missed, with an error in a change of 0.63 eV, where 0.5 was allowed and predicting no change gives 1.03", "least_change_taken_as_resolved": "0.65 eV"}}, "failed": {"barrier for electrons": "an error in a change of 1.63 eV, against a bar of 0.50 and 1.60 for predicting no change"}}, "known_limit": "Against 12 measured cases on GaN and SiC, ten of this method's conduction edges were within about 0.8 eV, as often high as low. MgO's was about 3 eV too low, and that of an oxide of Al and Ti 1.5 eV too high. So a change in the barrier for electrons between insulators was no better than predicting none. Where our DFT code holds a lanthanide's 4f shell in the core, it uses pslibrary's PAW files with an added f projector. That projector was set by agreement with VASP, so a repeat in VASP isn't wholly independent.", "caveats": ["The learned potential treated Er as Y. DFT has Er with its 4f shell in the core, so the edges leave out any 4f levels.", "By our own rule, a cell is partly crystallised if its cations' strongest Bragg peak is over half a perfect crystal's. Glassy ones have 0.15 to 0.4 of it, and some lie between.", "The hybrid's gaps of these glasses can miss those of real films by about 2 eV either way. Silica's is 9.9 eV against a measured 8.9 (Afanas'ev and Stesmans, 2000), and MgO's barriers on GaN are 2.3 eV for holes and 0.1 for electrons, against a measured 1.2 and 2.8 (Supardan and colleagues, 2019)."], "quench_ps": 13.8, "partly_crystallised": false, "strongest_bragg_peak_of_the_cations": 0.456, "barriers_ev": {"electrons": -0.441, "holes": 1.025}, "r2scan_gap_at_one_k_point_ev": 1.669, "largest_force_left_ev_angstrom": 0.472, "structure_from_learned_potential": {"lattice_angstrom": [[9.228, 5.328, 0.0], [-9.228, 5.328, 0.0], [0.0, 0.0, 46.798]], "sites_fractional": [["Si", 0.0004, 0.5069, 0.5845], ["Si", 0.1666, 0.8393, 0.5855], ["Si", 0.0017, 0.0046, 0.5853], ["Si", 0.1679, 0.3428, 0.5871], ["Si", 0.3367, 0.6796, 0.5895], ["Si", 0.3363, 0.1769, 0.5866], ["Si", 0.5043, 0.5114, 0.5855], ["Si", 0.669, 0.8419, 0.5852], ["Si", 0.507, 0.0102, 0.5873], ["Si", 0.6688, 0.3398, 0.5853], ["Si", 0.8315, 0.6743, 0.5862], ["Si", 0.8354, 0.1739, 0.5845], ["C", 0.1694, 0.6737, 0.5727], ["C", 0.3364, 0.0079, 0.5739], ["C", 0.1682, 0.1741, 0.573], ["C", 0.3345, 0.5093, 0.5739], ["C", 0.5005, 0.8411, 0.573], ["C", 0.5018, 0.3406, 0.5725], ["C", 0.6685, 0.6742, 0.5713], ["C", 0.8374, 0.0071, 0.5719], ["C", 0.6685, 0.1735, 0.5717], ["C", 0.8335, 0.5072, 0.5724], ["C", 0.0002, 0.8383, 0.572], ["C", 0.0029, 0.3406, 0.5719], ["Si", 0.1679, 0.6679, 0.5322], ["Si", 0.3341, 0.0014, 0.5326], ["Si", 0.1669, 0.1682, 0.5322], ["Si", 0.3332, 0.5021, 0.5327], ["Si", 0.4992, 0.8342, 0.5325], ["Si", 0.5, 0.3343, 0.532], ["Si", 0.6669, 0.6677, 0.5317], ["Si", 0.8341, 0.001, 0.5317], ["Si", 0.6665, 0.1673, 0.5317], ["Si", 0.8331, 0.5013, 0.5319], ["Si", 0.9997, 0.8338, 0.5318], ["Si", 0.0009, 0.3345, 0.5317], ["C", 0.1667, 0.5, 0.5184], ["C", 0.3333, 0.8333, 0.5184], ["C", 0.1667, 1.0, 0.5184], ["C", 0.3333, 0.3333, 0.5184], ["C", 0.5, 0.6667, 0.5184], ["C", 0.5, 0.1667, 0.5184], ["C", 0.6667, 0.5, 0.5184], ["C", 0.8333, 0.8333, 0.5184], ["C", 0.6667, 1.0, 0.5184], ["C", 0.8333, 0.3333, 0.5184], ["C", 0.0, 0.6667, 0.5184], ["C", 0.0, 0.1667, 0.5184], ["Si", 0.1667, 0.5, 0.478], ["Si", 0.3333, 0.8333, 0.478], ["Si", 0.1667, 1.0, 0.478], ["Si", 0.3333, 0.3333, 0.478], ["Si", 0.5, 0.6667, 0.478], ["Si", 0.5, 0.1667, 0.478], ["Si", 0.6667, 0.5, 0.478], ["Si", 0.8333, 0.8333, 0.478], ["Si", 0.6667, 1.0, 0.478], ["Si", 0.8333, 0.3333, 0.478], ["Si", 0.0, 0.6667, 0.478], ["Si", 0.0, 0.1667, 0.478], ["C", 0.1667, 0.6667, 0.4645], ["C", 0.3333, 0.0, 0.4645], ["C", 0.1667, 0.1667, 0.4645], ["C", 0.3333, 0.5, 0.4645], ["C", 0.5, 0.8333, 0.4645], ["C", 0.5, 0.3333, 0.4645], ["C", 0.6667, 0.6667, 0.4645], ["C", 0.8333, 0.0, 0.4645], ["C", 0.6667, 0.1667, 0.4645], ["C", 0.8333, 0.5, 0.4645], ["C", 0.0, 0.8333, 0.4645], ["C", 0.0, 0.3333, 0.4645], ["Si", 0.1667, 0.6667, 0.4242], ["Si", 0.3333, 0.0, 0.4242], ["Si", 0.1667, 0.1667, 0.4242], ["Si", 0.3333, 0.5, 0.4242], ["Si", 0.5, 0.8333, 0.4242], ["Si", 0.5, 0.3333, 0.4242], ["Si", 0.6667, 0.6667, 0.4242], ["Si", 0.8333, 0.0, 0.4242], ["Si", 0.6667, 0.1667, 0.4242], ["Si", 0.8333, 0.5, 0.4242], ["Si", 0.0, 0.8333, 0.4242], ["Si", 0.0, 0.3333, 0.4242], ["C", 1.0, 0.5, 0.4108], ["C", 0.1667, 0.8333, 0.4108], ["C", 0.0, 0.0, 0.4108], ["C", 0.1667, 0.3333, 0.4108], ["C", 0.3333, 0.6667, 0.4108], ["C", 0.3333, 0.1667, 0.4108], ["C", 0.5, 0.5, 0.4108], ["C", 0.6667, 0.8333, 0.4108], ["C", 0.5, 1.0, 0.4108], ["C", 0.6667, 0.3333, 0.4108], ["C", 0.8333, 0.6667, 0.4108], ["C", 0.8333, 0.1667, 0.4108], ["Si", 1.0, 0.5, 0.3704], ["Si", 0.1667, 0.8333, 0.3704], ["Si", 0.0, 0.0, 0.3704], ["Si", 0.1667, 0.3333, 0.3704], ["Si", 0.3333, 0.6667, 0.3704], ["Si", 0.3333, 0.1667, 0.3704], ["Si", 0.5, 0.5, 0.3704], ["Si", 0.6667, 0.8333, 0.3704], ["Si", 0.5, 1.0, 0.3704], ["Si", 0.6667, 0.3333, 0.3704], ["Si", 0.8333, 0.6667, 0.3704], ["Si", 0.8333, 0.1667, 0.3704], ["C", 0.1667, 0.6667, 0.3569], ["C", 0.3333, 0.0, 0.3569], ["C", 0.1667, 0.1667, 0.3569], ["C", 0.3333, 0.5, 0.3569], ["C", 0.5, 0.8333, 0.3569], ["C", 0.5, 0.3333, 0.3569], ["C", 0.6667, 0.6667, 0.3569], ["C", 0.8333, 0.0, 0.3569], ["C", 0.6667, 0.1667, 0.3569], ["C", 0.8333, 0.5, 0.3569], ["C", 0.0, 0.8333, 0.3569], ["C", 0.0, 0.3333, 0.3569], ["H", 0.1667, 0.6667, 0.334], ["H", 0.3333, 0.0, 0.334], ["H", 0.1667, 0.1667, 0.334], ["H", 0.3333, 0.5, 0.334], ["H", 0.5, 0.8333, 0.334], ["H", 0.5, 0.3333, 0.334], ["H", 0.6667, 0.6667, 0.334], ["H", 0.8333, 0.0, 0.334], ["H", 0.6667, 0.1667, 0.334], ["H", 0.8333, 0.5, 0.334], ["H", 0.0, 0.8333, 0.334], ["H", 0.0, 0.3333, 0.334], ["Si", 0.9969, 0.4921, 0.9991], ["Si", 0.1585, 0.8205, 0.0006], ["Si", 0.9981, 0.9982, 0.9959], ["Si", 0.1697, 0.3315, 0.9993], ["Si", 0.3265, 0.6617, 1.0], ["Si", 0.3317, 0.1654, 0.0008], ["Si", 0.4996, 0.5022, 0.0013], ["Si", 0.6665, 0.8305, 0.998], ["Si", 0.4916, 0.9952, 0.9967], ["Si", 0.6644, 0.3377, 0.9981], ["Si", 0.8291, 0.663, 0.0009], ["Si", 0.8315, 0.1639, 0.9985], ["C", 0.1613, 0.659, 0.0146], ["C", 0.3269, 0.9943, 0.0131], ["C", 0.1639, 0.1634, 0.0133], ["C", 0.3318, 0.4986, 0.014], ["C", 0.4966, 0.8311, 0.0125], ["C", 0.4978, 0.333, 0.0141], ["C", 0.6647, 0.6659, 0.015], ["C", 0.8332, 0.9991, 0.0124], ["C", 0.6628, 0.1658, 0.0114], ["C", 0.8334, 0.4972, 0.0138], ["C", 0.9966, 0.8318, 0.0129], ["C", 0.9997, 0.3284, 0.0131], ["Si", 0.1656, 0.6652, 0.0539], ["Si", 0.3325, 0.9988, 0.0532], ["Si", 0.1654, 0.1657, 0.0532], ["Si", 0.3332, 0.4999, 0.0538], ["Si", 0.4999, 0.8334, 0.0527], ["Si", 0.5, 0.3333, 0.0537], ["Si", 0.6669, 0.6669, 0.0541], ["Si", 0.8336, 0.0, 0.0526], ["Si", 0.6659, 0.1664, 0.0523], ["Si", 0.8335, 0.4996, 0.0535], ["Si", 0.9991, 0.8335, 0.0531], ["Si", 0.9998, 0.3322, 0.0532], ["C", 0.1667, 0.5, 0.0671], ["C", 0.3333, 0.8333, 0.0671], ["C", 0.1667, 1.0, 0.0671], ["C", 0.3333, 0.3333, 0.0671], ["C", 0.5, 0.6667, 0.0671], ["C", 0.5, 0.1667, 0.0671], ["C", 0.6667, 0.5, 0.0671], ["C", 0.8333, 0.8333, 0.0671], ["C", 0.6667, 1.0, 0.0671], ["C", 0.8333, 0.3333, 0.0671], ["C", 0.0, 0.6667, 0.0671], ["C", 0.0, 0.1667, 0.0671], ["Si", 0.1667, 0.5, 0.1076], ["Si", 0.3333, 0.8333, 0.1076], ["Si", 0.1667, 1.0, 0.1076], ["Si", 0.3333, 0.3333, 0.1076], ["Si", 0.5, 0.6667, 0.1076], ["Si", 0.5, 0.1667, 0.1076], ["Si", 0.6667, 0.5, 0.1076], ["Si", 0.8333, 0.8333, 0.1076], ["Si", 0.6667, 1.0, 0.1076], ["Si", 0.8333, 0.3333, 0.1076], ["Si", 0.0, 0.6667, 0.1076], ["Si", 0.0, 0.1667, 0.1076], ["C", 0.1667, 0.6667, 0.1211], ["C", 0.3333, 0.0, 0.1211], ["C", 0.1667, 0.1667, 0.1211], ["C", 0.3333, 0.5, 0.1211], ["C", 0.5, 0.8333, 0.1211], ["C", 0.5, 0.3333, 0.1211], ["C", 0.6667, 0.6667, 0.1211], ["C", 0.8333, 0.0, 0.1211], ["C", 0.6667, 0.1667, 0.1211], ["C", 0.8333, 0.5, 0.1211], ["C", 0.0, 0.8333, 0.1211], ["C", 0.0, 0.3333, 0.1211], ["Si", 0.1667, 0.6667, 0.1614], ["Si", 0.3333, 0.0, 0.1614], ["Si", 0.1667, 0.1667, 0.1614], ["Si", 0.3333, 0.5, 0.1614], ["Si", 0.5, 0.8333, 0.1614], ["Si", 0.5, 0.3333, 0.1614], ["Si", 0.6667, 0.6667, 0.1614], ["Si", 0.8333, 0.0, 0.1614], ["Si", 0.6667, 0.1667, 0.1614], ["Si", 0.8333, 0.5, 0.1614], ["Si", 0.0, 0.8333, 0.1614], ["Si", 0.0, 0.3333, 0.1614], ["C", 1.0, 0.5, 0.1747], ["C", 0.1667, 0.8333, 0.1747], ["C", 0.0, 0.0, 0.1747], ["C", 0.1667, 0.3333, 0.1747], ["C", 0.3333, 0.6667, 0.1747], ["C", 0.3333, 0.1667, 0.1747], ["C", 0.5, 0.5, 0.1747], ["C", 0.6667, 0.8333, 0.1747], ["C", 0.5, 1.0, 0.1747], ["C", 0.6667, 0.3333, 0.1747], ["C", 0.8333, 0.6667, 0.1747], ["C", 0.8333, 0.1667, 0.1747], ["Si", 1.0, 0.5, 0.2152], ["Si", 0.1667, 0.8333, 0.2152], ["Si", 0.0, 0.0, 0.2152], ["Si", 0.1667, 0.3333, 0.2152], ["Si", 0.3333, 0.6667, 0.2152], ["Si", 0.3333, 0.1667, 0.2152], ["Si", 0.5, 0.5, 0.2152], ["Si", 0.6667, 0.8333, 0.2152], ["Si", 0.5, 1.0, 0.2152], ["Si", 0.6667, 0.3333, 0.2152], ["Si", 0.8333, 0.6667, 0.2152], ["Si", 0.8333, 0.1667, 0.2152], ["C", 0.1667, 0.6667, 0.2287], ["C", 0.3333, 0.0, 0.2287], ["C", 0.1667, 0.1667, 0.2287], ["C", 0.3333, 0.5, 0.2287], ["C", 0.5, 0.8333, 0.2287], ["C", 0.5, 0.3333, 0.2287], ["C", 0.6667, 0.6667, 0.2287], ["C", 0.8333, 0.0, 0.2287], ["C", 0.6667, 0.1667, 0.2287], ["C", 0.8333, 0.5, 0.2287], ["C", 0.0, 0.8333, 0.2287], ["C", 0.0, 0.3333, 0.2287], ["H", 0.1667, 0.6667, 0.2516], ["H", 0.3333, 0.0, 0.2516], ["H", 0.1667, 0.1667, 0.2516], ["H", 0.3333, 0.5, 0.2516], ["H", 0.5, 0.8333, 0.2516], ["H", 0.5, 0.3333, 0.2516], ["H", 0.6667, 0.6667, 0.2516], ["H", 0.8333, 0.0, 0.2516], ["H", 0.6667, 0.1667, 0.2516], ["H", 0.8333, 0.5, 0.2516], ["H", 0.0, 0.8333, 0.2516], ["H", 0.0, 0.3333, 0.2516], ["Er", 0.2457, 0.7888, 0.8176], ["Ga", 0.1793, 0.6001, 0.7059], ["O", 0.431, 0.8374, 0.7923], ["N", 0.9811, 0.3286, 0.7726], ["O", 0.5153, 0.5239, 0.6201], ["N", 0.0091, 0.9989, 0.9598], ["O", 0.5124, 0.5132, 0.9665], ["N", 0.8368, 0.2585, 0.669], ["O", 0.1898, 0.3379, 0.9648], ["O", 0.139, 0.1364, 0.6767], ["N", 0.0663, 0.9709, 0.7862], ["Er", 0.8282, 0.8955, 0.9264], ["O", 0.7273, 0.6859, 0.8291], ["Ga", 0.9678, 0.722, 0.8696], ["N", 0.5108, 0.1678, 0.6746], ["N", 0.6721, 0.8188, 0.963], ["Ga", 0.488, 0.4361, 0.8167], ["O", 0.8361, 0.1877, 0.619], ["O", 0.6421, 0.9143, 0.6761], ["O", 0.6671, 0.9779, 0.9127], ["O", 0.8047, 0.4723, 0.7874], ["O", 0.3523, 0.0136, 0.7523], ["Er", 0.2853, 0.1232, 0.7121], ["O", 0.8672, 0.8444, 0.6728], ["O", 0.2287, 0.341, 0.9045], ["Ga", 0.9806, 0.5123, 0.7647], ["O", 0.6822, 0.9207, 0.8408], ["Er", 0.0229, 0.2714, 0.9318], ["Ga", 0.1281, 0.3627, 0.7446], ["N", 0.0212, 0.4348, 0.9001], ["Ga", 0.9825, 0.826, 0.6427], ["Ga", 0.6759, 0.1974, 0.6442], ["Er", 0.4714, 0.5242, 0.7367], ["O", 0.9979, 0.5053, 0.6197], ["O", 0.6786, 0.1151, 0.775], ["Ga", 0.8609, 0.3772, 0.8766], ["O", 0.1932, 0.2271, 0.7429], ["O", 0.7002, 0.4953, 0.6854], ["Er", 0.8244, 0.1219, 0.8066], ["Ga", 0.238, 0.9338, 0.8779], ["N", 0.4833, 0.3139, 0.7317], ["N", 0.4773, 0.9931, 0.9607], ["O", 0.4544, 0.5169, 0.8488], ["O", 0.1011, 0.7835, 0.9031], ["O", 0.9697, 0.0987, 0.8998], ["O", 0.5501, 0.76, 0.7351], ["Er", 0.6415, 0.0448, 0.8711], ["O", 0.4831, 0.5333, 0.7855], ["O", 0.017, 0.002, 0.6213], ["N", 0.3308, 0.6909, 0.6271], ["O", 0.6643, 0.2394, 0.8934], ["Ga", 0.9004, 0.3803, 0.7009], ["N", 0.1595, 0.3394, 0.6253], ["Er", 0.6613, 0.5893, 0.8766], ["Ga", 0.1493, 0.1619, 0.8845], ["Ga", 0.1386, 0.6635, 0.6433], ["Ga", 0.1571, 0.8913, 0.7625], ["O", 0.3347, 0.1942, 0.6221], ["N", 0.8301, 0.5265, 0.8602], ["Ga", 0.2983, 0.5189, 0.6491], ["Ga", 0.165, 0.1734, 0.6391], ["O", 0.766, 0.693, 0.7446], ["O", 0.518, 0.3949, 0.8984], ["O", 0.0466, 0.7347, 0.6678], ["Er", 0.2477, 0.5145, 0.8747], ["O", 0.1416, 0.792, 0.9662], ["Ga", 0.0323, 0.0515, 0.7528], ["N", 0.2755, 0.0992, 0.8995], ["O", 0.7309, 0.272, 0.7278], ["N", 0.0921, 0.7082, 0.7791], ["N", 0.801, 0.2537, 0.8415], ["N", 0.8603, 0.0282, 0.736], ["O", 0.5259, 0.0308, 0.6223], ["O", 0.4399, 0.5187, 0.6726], ["O", 0.0763, 0.9232, 0.7285], ["O", 0.7477, 0.654, 0.9218], ["Er", 0.3836, 0.8026, 0.7471], ["O", 0.8283, 0.6866, 0.6211], ["Er", 0.6583, 0.1792, 0.9392], ["Ga", 0.9927, 0.3512, 0.6428], ["O", 0.836, 0.1716, 0.9634], ["Er", 0.4679, 0.2289, 0.8681], ["Er", 0.5231, 0.7253, 0.8144], ["O", 0.3064, 0.6513, 0.9658], ["Er", 0.8488, 0.7095, 0.7888], ["N", 0.1143, 0.8629, 0.8455], ["Er", 0.645, 0.7284, 0.6548], ["Er", 0.5241, 0.375, 0.6515], ["Er", 0.8814, 0.0638, 0.6868], ["Er", 0.4507, 0.9163, 0.6656], ["O", 0.9962, 0.4778, 0.9648], ["N", 0.6629, 0.3638, 0.9622], ["N", 0.1383, 0.5164, 0.669], ["Ga", 0.7559, 0.3938, 0.825], ["O", 0.3304, 0.6763, 0.9064], ["O", 0.2051, 0.1851, 0.8461], ["Ga", 0.837, 0.885, 0.8427], ["N", 0.544, 0.3, 0.8193], ["Ga", 0.0816, 0.011, 0.8262], ["Ga", 0.727, 0.8484, 0.7501], ["Ga", 0.6087, 0.309, 0.7045], ["Er", 0.1873, 0.9776, 0.9412], ["Er", 0.5519, 0.223, 0.7688], ["O", 0.6655, 0.3382, 0.6206], ["O", 0.1513, 0.831, 0.6205], ["Er", 0.9004, 0.6962, 0.7058], ["O", 0.854, 0.8146, 0.879], ["N", 0.9887, 0.5528, 0.7227], ["Ga", 0.8306, 0.1888, 0.7465], ["N", 0.2708, 0.5514, 0.7361], ["O", 0.9908, 0.2788, 0.7141], ["O", 0.7421, 0.8667, 0.7891], ["O", 0.4191, 0.9909, 0.8622], ["O", 0.3097, 0.8033, 0.7017], ["Er", 0.4911, 0.8108, 0.9399], ["Ga", 0.7171, 0.5621, 0.9555], ["Er", 0.1311, 0.6275, 0.9319], ["O", 0.2951, 0.6469, 0.8371], ["O", 0.6753, 0.8523, 0.619], ["O", 0.3339, 0.1694, 0.966], ["Er", 0.3853, 0.3449, 0.9354]]}, "structure_after_r2scan": {"lattice_angstrom": [[9.228, 5.328, 0.0], [-9.228, 5.328, 0.0], [0.0, 0.0, 46.798]], "sites_fractional": [["Si", 0.9999, 0.5023, 0.5847], ["Si", 0.1657, 0.8346, 0.5857], ["Si", 0.0021, 0.0009, 0.5855], ["Si", 0.1685, 0.3371, 0.5867], ["Si", 0.3358, 0.6741, 0.5897], ["Si", 0.3377, 0.1733, 0.5862], ["Si", 0.5067, 0.5067, 0.5857], ["Si", 0.6677, 0.8375, 0.5858], ["Si", 0.5063, 0.0056, 0.5874], ["Si", 0.6684, 0.3358, 0.5857], ["Si", 0.832, 0.6718, 0.5863], ["Si", 0.8333, 0.1687, 0.5834], ["C", 0.1688, 0.6694, 0.573], ["C", 0.3358, 0.0036, 0.5742], ["C", 0.1686, 0.1699, 0.5731], ["C", 0.3356, 0.5053, 0.5744], ["C", 0.4998, 0.8369, 0.5734], ["C", 0.5027, 0.337, 0.5723], ["C", 0.6688, 0.6715, 0.5716], ["C", 0.8366, 0.0024, 0.5722], ["C", 0.667, 0.1698, 0.5716], ["C", 0.8336, 0.5041, 0.573], ["C", 0.0005, 0.8353, 0.5722], ["C", 0.0029, 0.3367, 0.5719], ["Si", 0.1678, 0.6672, 0.5323], ["Si", 0.3341, 0.0006, 0.5326], ["Si", 0.1669, 0.1673, 0.5321], ["Si", 0.3336, 0.5015, 0.5328], ["Si", 0.4992, 0.8334, 0.5326], ["Si", 0.5005, 0.3338, 0.5319], ["Si", 0.6671, 0.6675, 0.5318], ["Si", 0.8339, 0.9998, 0.5318], ["Si", 0.6659, 0.1668, 0.5316], ["Si", 0.833, 0.5008, 0.5321], ["Si", 0.9996, 0.8334, 0.5318], ["Si", 0.0011, 0.3341, 0.5316], ["C", 0.1667, 0.5, 0.5184], ["C", 0.3333, 0.8333, 0.5184], ["C", 0.1667, 1.0, 0.5184], ["C", 0.3333, 0.3333, 0.5184], ["C", 0.5, 0.6667, 0.5184], ["C", 0.5, 0.1667, 0.5184], ["C", 0.6667, 0.5, 0.5184], ["C", 0.8333, 0.8333, 0.5184], ["C", 0.6667, 1.0, 0.5184], ["C", 0.8333, 0.3333, 0.5184], ["C", 0.0, 0.6667, 0.5184], ["C", 0.0, 0.1667, 0.5184], ["Si", 0.1667, 0.5, 0.478], ["Si", 0.3333, 0.8333, 0.478], ["Si", 0.1667, 1.0, 0.478], ["Si", 0.3333, 0.3333, 0.478], ["Si", 0.5, 0.6667, 0.478], ["Si", 0.5, 0.1667, 0.478], ["Si", 0.6667, 0.5, 0.478], ["Si", 0.8333, 0.8333, 0.478], ["Si", 0.6667, 1.0, 0.478], ["Si", 0.8333, 0.3333, 0.478], ["Si", 0.0, 0.6667, 0.478], ["Si", 0.0, 0.1667, 0.478], ["C", 0.1667, 0.6667, 0.4645], ["C", 0.3333, 0.0, 0.4645], ["C", 0.1667, 0.1667, 0.4645], ["C", 0.3333, 0.5, 0.4645], ["C", 0.5, 0.8333, 0.4645], ["C", 0.5, 0.3333, 0.4645], ["C", 0.6667, 0.6667, 0.4645], ["C", 0.8333, 0.0, 0.4645], ["C", 0.6667, 0.1667, 0.4645], ["C", 0.8333, 0.5, 0.4645], ["C", 0.0, 0.8333, 0.4645], ["C", 0.0, 0.3333, 0.4645], ["Si", 0.1667, 0.6667, 0.4242], ["Si", 0.3333, 0.0, 0.4242], ["Si", 0.1667, 0.1667, 0.4242], ["Si", 0.3333, 0.5, 0.4242], ["Si", 0.5, 0.8333, 0.4242], ["Si", 0.5, 0.3333, 0.4242], ["Si", 0.6667, 0.6667, 0.4242], ["Si", 0.8333, 0.0, 0.4242], ["Si", 0.6667, 0.1667, 0.4242], ["Si", 0.8333, 0.5, 0.4242], ["Si", 0.0, 0.8333, 0.4242], ["Si", 0.0, 0.3333, 0.4242], ["C", 1.0, 0.5, 0.4108], ["C", 0.1667, 0.8333, 0.4108], ["C", 0.0, 0.0, 0.4108], ["C", 0.1667, 0.3333, 0.4108], ["C", 0.3333, 0.6667, 0.4108], ["C", 0.3333, 0.1667, 0.4108], ["C", 0.5, 0.5, 0.4108], ["C", 0.6667, 0.8333, 0.4108], ["C", 0.5, 1.0, 0.4108], ["C", 0.6667, 0.3333, 0.4108], ["C", 0.8333, 0.6667, 0.4108], ["C", 0.8333, 0.1667, 0.4108], ["Si", 1.0, 0.5, 0.3704], ["Si", 0.1667, 0.8333, 0.3704], ["Si", 0.0, 0.0, 0.3704], ["Si", 0.1667, 0.3333, 0.3704], ["Si", 0.3333, 0.6667, 0.3704], ["Si", 0.3333, 0.1667, 0.3704], ["Si", 0.5, 0.5, 0.3704], ["Si", 0.6667, 0.8333, 0.3704], ["Si", 0.5, 1.0, 0.3704], ["Si", 0.6667, 0.3333, 0.3704], ["Si", 0.8333, 0.6667, 0.3704], ["Si", 0.8333, 0.1667, 0.3704], ["C", 0.1667, 0.6667, 0.3569], ["C", 0.3333, 0.0, 0.3569], ["C", 0.1667, 0.1667, 0.3569], ["C", 0.3333, 0.5, 0.3569], ["C", 0.5, 0.8333, 0.3569], ["C", 0.5, 0.3333, 0.3569], ["C", 0.6667, 0.6667, 0.3569], ["C", 0.8333, 0.0, 0.3569], ["C", 0.6667, 0.1667, 0.3569], ["C", 0.8333, 0.5, 0.3569], ["C", 0.0, 0.8333, 0.3569], ["C", 0.0, 0.3333, 0.3569], ["H", 0.1667, 0.6667, 0.334], ["H", 0.3333, 0.0, 0.334], ["H", 0.1667, 0.1667, 0.334], ["H", 0.3333, 0.5, 0.334], ["H", 0.5, 0.8333, 0.334], ["H", 0.5, 0.3333, 0.334], ["H", 0.6667, 0.6667, 0.334], ["H", 0.8333, 0.0, 0.334], ["H", 0.6667, 0.1667, 0.334], ["H", 0.8333, 0.5, 0.334], ["H", 0.0, 0.8333, 0.334], ["H", 0.0, 0.3333, 0.334], ["Si", 0.0003, 0.4918, 0.9988], ["Si", 0.1607, 0.8207, 0.0005], ["Si", 0.9991, 0.9981, 0.9963], ["Si", 0.1687, 0.3307, 0.9994], ["Si", 0.3276, 0.6614, 0.0], ["Si", 0.3312, 0.163, 0.0002], ["Si", 0.4998, 0.498, 0.9996], ["Si", 0.6663, 0.8306, 0.998], ["Si", 0.4914, 0.9939, 0.9967], ["Si", 0.6657, 0.3366, 0.9975], ["Si", 0.8332, 0.6652, 0.0076], ["Si", 0.8324, 0.1621, 0.9988], ["C", 0.1621, 0.6589, 0.0142], ["C", 0.3273, 0.9939, 0.0126], ["C", 0.1648, 0.1632, 0.0127], ["C", 0.3339, 0.4979, 0.013], ["C", 0.4973, 0.8302, 0.0123], ["C", 0.4987, 0.3313, 0.0129], ["C", 0.6648, 0.6631, 0.0137], ["C", 0.8333, 0.9972, 0.0122], ["C", 0.6641, 0.1654, 0.0108], ["C", 0.8346, 0.4975, 0.0128], ["C", 0.9996, 0.8328, 0.0132], ["C", 0.9996, 0.3277, 0.0129], ["Si", 0.1662, 0.6652, 0.0539], ["Si", 0.3326, 0.9986, 0.0532], ["Si", 0.1655, 0.1659, 0.0531], ["Si", 0.3334, 0.4993, 0.0535], ["Si", 0.4997, 0.8336, 0.0528], ["Si", 0.4994, 0.3325, 0.0534], ["Si", 0.6655, 0.666, 0.0544], ["Si", 0.8337, 0.0002, 0.0528], ["Si", 0.6655, 0.1659, 0.0524], ["Si", 0.8337, 0.4989, 0.0542], ["Si", 0.0005, 0.8345, 0.0542], ["Si", 0.0004, 0.3321, 0.0533], ["C", 0.1667, 0.5, 0.0671], ["C", 0.3333, 0.8333, 0.0671], ["C", 0.1667, 1.0, 0.0671], ["C", 0.3333, 0.3333, 0.0671], ["C", 0.5, 0.6667, 0.0671], ["C", 0.5, 0.1667, 0.0671], ["C", 0.6667, 0.5, 0.0671], ["C", 0.8333, 0.8333, 0.0671], ["C", 0.6667, 1.0, 0.0671], ["C", 0.8333, 0.3333, 0.0671], ["C", 0.0, 0.6667, 0.0671], ["C", 0.0, 0.1667, 0.0671], ["Si", 0.1667, 0.5, 0.1076], ["Si", 0.3333, 0.8333, 0.1076], ["Si", 0.1667, 1.0, 0.1076], ["Si", 0.3333, 0.3333, 0.1076], ["Si", 0.5, 0.6667, 0.1076], ["Si", 0.5, 0.1667, 0.1076], ["Si", 0.6667, 0.5, 0.1076], ["Si", 0.8333, 0.8333, 0.1076], ["Si", 0.6667, 1.0, 0.1076], ["Si", 0.8333, 0.3333, 0.1076], ["Si", 0.0, 0.6667, 0.1076], ["Si", 0.0, 0.1667, 0.1076], ["C", 0.1667, 0.6667, 0.1211], ["C", 0.3333, 0.0, 0.1211], ["C", 0.1667, 0.1667, 0.1211], ["C", 0.3333, 0.5, 0.1211], ["C", 0.5, 0.8333, 0.1211], ["C", 0.5, 0.3333, 0.1211], ["C", 0.6667, 0.6667, 0.1211], ["C", 0.8333, 0.0, 0.1211], ["C", 0.6667, 0.1667, 0.1211], ["C", 0.8333, 0.5, 0.1211], ["C", 0.0, 0.8333, 0.1211], ["C", 0.0, 0.3333, 0.1211], ["Si", 0.1667, 0.6667, 0.1614], ["Si", 0.3333, 0.0, 0.1614], ["Si", 0.1667, 0.1667, 0.1614], ["Si", 0.3333, 0.5, 0.1614], ["Si", 0.5, 0.8333, 0.1614], ["Si", 0.5, 0.3333, 0.1614], ["Si", 0.6667, 0.6667, 0.1614], ["Si", 0.8333, 0.0, 0.1614], ["Si", 0.6667, 0.1667, 0.1614], ["Si", 0.8333, 0.5, 0.1614], ["Si", 0.0, 0.8333, 0.1614], ["Si", 0.0, 0.3333, 0.1614], ["C", 1.0, 0.5, 0.1747], ["C", 0.1667, 0.8333, 0.1747], ["C", 0.0, 0.0, 0.1747], ["C", 0.1667, 0.3333, 0.1747], ["C", 0.3333, 0.6667, 0.1747], ["C", 0.3333, 0.1667, 0.1747], ["C", 0.5, 0.5, 0.1747], ["C", 0.6667, 0.8333, 0.1747], ["C", 0.5, 1.0, 0.1747], ["C", 0.6667, 0.3333, 0.1747], ["C", 0.8333, 0.6667, 0.1747], ["C", 0.8333, 0.1667, 0.1747], ["Si", 1.0, 0.5, 0.2152], ["Si", 0.1667, 0.8333, 0.2152], ["Si", 0.0, 0.0, 0.2152], ["Si", 0.1667, 0.3333, 0.2152], ["Si", 0.3333, 0.6667, 0.2152], ["Si", 0.3333, 0.1667, 0.2152], ["Si", 0.5, 0.5, 0.2152], ["Si", 0.6667, 0.8333, 0.2152], ["Si", 0.5, 1.0, 0.2152], ["Si", 0.6667, 0.3333, 0.2152], ["Si", 0.8333, 0.6667, 0.2152], ["Si", 0.8333, 0.1667, 0.2152], ["C", 0.1667, 0.6667, 0.2287], ["C", 0.3333, 0.0, 0.2287], ["C", 0.1667, 0.1667, 0.2287], ["C", 0.3333, 0.5, 0.2287], ["C", 0.5, 0.8333, 0.2287], ["C", 0.5, 0.3333, 0.2287], ["C", 0.6667, 0.6667, 0.2287], ["C", 0.8333, 0.0, 0.2287], ["C", 0.6667, 0.1667, 0.2287], ["C", 0.8333, 0.5, 0.2287], ["C", 0.0, 0.8333, 0.2287], ["C", 0.0, 0.3333, 0.2287], ["H", 0.1667, 0.6667, 0.2516], ["H", 0.3333, 0.0, 0.2516], ["H", 0.1667, 0.1667, 0.2516], ["H", 0.3333, 0.5, 0.2516], ["H", 0.5, 0.8333, 0.2516], ["H", 0.5, 0.3333, 0.2516], ["H", 0.6667, 0.6667, 0.2516], ["H", 0.8333, 0.0, 0.2516], ["H", 0.6667, 0.1667, 0.2516], ["H", 0.8333, 0.5, 0.2516], ["H", 0.0, 0.8333, 0.2516], ["H", 0.0, 0.3333, 0.2516], ["Er", 0.2334, 0.7543, 0.8169], ["Ga", 0.1994, 0.6043, 0.7066], ["O", 0.4197, 0.8038, 0.7946], ["N", 0.0069, 0.3257, 0.7712], ["O", 0.5244, 0.5146, 0.6203], ["N", 0.0108, 0.9924, 0.9597], ["O", 0.5077, 0.4994, 0.9638], ["N", 0.8403, 0.2384, 0.6685], ["O", 0.1833, 0.334, 0.964], ["O", 0.1744, 0.1333, 0.677], ["N", 0.0878, 0.9558, 0.7846], ["Er", 0.8241, 0.8964, 0.9299], ["O", 0.6934, 0.6353, 0.8193], ["Ga", 0.9725, 0.7152, 0.8687], ["N", 0.5201, 0.1592, 0.6755], ["N", 0.6668, 0.8139, 0.9629], ["Ga", 0.5174, 0.4251, 0.8192], ["O", 0.8301, 0.1776, 0.6178], ["O", 0.6441, 0.8916, 0.6782], ["O", 0.6605, 0.9696, 0.9129], ["O", 0.8144, 0.4486, 0.7877], ["O", 0.3784, 0.9934, 0.7536], ["Er", 0.3117, 0.1158, 0.7109], ["O", 0.873, 0.8357, 0.6739], ["O", 0.2147, 0.3281, 0.9028], ["Ga", 0.9924, 0.4949, 0.7621], ["O", 0.6124, 0.8256, 0.8486], ["Er", 0.0156, 0.2757, 0.9324], ["Ga", 0.144, 0.3512, 0.7418], ["N", 0.0276, 0.4437, 0.9013], ["Ga", 0.9891, 0.8203, 0.643], ["Ga", 0.6749, 0.1897, 0.6446], ["Er", 0.4677, 0.491, 0.7442], ["O", 0.9987, 0.4938, 0.6202], ["O", 0.7156, 0.113, 0.7807], ["Ga", 0.8673, 0.3726, 0.878], ["O", 0.2121, 0.2187, 0.7414], ["O", 0.7098, 0.488, 0.6857], ["Er", 0.9, 0.1676, 0.8079], ["Ga", 0.2462, 0.9336, 0.8775], ["N", 0.5036, 0.3035, 0.7334], ["N", 0.4755, 0.9885, 0.9603], ["O", 0.4561, 0.4827, 0.8524], ["O", 0.1029, 0.7834, 0.9015], ["O", 0.9504, 0.0941, 0.9009], ["O", 0.5692, 0.7297, 0.7538], ["Er", 0.6503, 0.0269, 0.871], ["O", 0.437, 0.4702, 0.7895], ["O", 0.0199, 0.998, 0.6219], ["N", 0.3264, 0.6799, 0.628], ["O", 0.6757, 0.2305, 0.894], ["Ga", 0.9476, 0.3824, 0.6953], ["N", 0.1595, 0.3295, 0.6254], ["Er", 0.6625, 0.5882, 0.8777], ["Ga", 0.1216, 0.1462, 0.8827], ["Ga", 0.1374, 0.651, 0.6437], ["Ga", 0.1798, 0.8766, 0.7609], ["O", 0.3409, 0.1926, 0.6218], ["N", 0.8264, 0.5184, 0.8602], ["Ga", 0.2963, 0.5073, 0.6493], ["Ga", 0.172, 0.1664, 0.6395], ["O", 0.8093, 0.7008, 0.7506], ["O", 0.5417, 0.4045, 0.9072], ["O", 0.0481, 0.7236, 0.6686], ["Er", 0.2373, 0.5078, 0.8781], ["O", 0.1395, 0.7944, 0.9656], ["Ga", 0.0546, 0.0392, 0.7509], ["N", 0.266, 0.1023, 0.8956], ["O", 0.7244, 0.2357, 0.7312], ["N", 0.1008, 0.6883, 0.7777], ["N", 0.8288, 0.2499, 0.8433], ["N", 0.8705, 0.0096, 0.7389], ["O", 0.5248, 0.0211, 0.6228], ["O", 0.4448, 0.5114, 0.6708], ["O", 0.1047, 0.9173, 0.7275], ["O", 0.7646, 0.6662, 0.9198], ["Er", 0.4098, 0.789, 0.7487], ["O", 0.8298, 0.6863, 0.6216], ["Er", 0.6591, 0.1642, 0.94], ["Ga", 0.9849, 0.3262, 0.6394], ["O", 0.8369, 0.1645, 0.9631], ["Er", 0.4919, 0.2303, 0.874], ["Er", 0.4676, 0.6577, 0.8163], ["O", 0.3062, 0.6517, 0.9655], ["Er", 0.8831, 0.679, 0.7903], ["N", 0.1267, 0.8548, 0.8437], ["Er", 0.6534, 0.7108, 0.6531], ["Er", 0.5214, 0.3624, 0.6523], ["Er", 0.8706, 0.0382, 0.6885], ["Er", 0.4618, 0.9024, 0.6648], ["O", 0.0005, 0.475, 0.9642], ["N", 0.6759, 0.3576, 0.9611], ["N", 0.1355, 0.504, 0.6709], ["Ga", 0.7616, 0.3692, 0.8262], ["O", 0.3283, 0.6744, 0.9071], ["O", 0.1012, 0.142, 0.8418], ["Ga", 0.7727, 0.8256, 0.835], ["N", 0.5531, 0.2754, 0.8238], ["Ga", 0.111, 0.9992, 0.8228], ["Ga", 0.7584, 0.8449, 0.7604], ["Ga", 0.6317, 0.3018, 0.7055], ["Er", 0.1839, 0.9743, 0.9404], ["Er", 0.5734, 0.2005, 0.7687], ["O", 0.6632, 0.3307, 0.6213], ["O", 0.1483, 0.8206, 0.6208], ["Er", 0.9058, 0.6812, 0.7055], ["O", 0.8572, 0.8086, 0.8679], ["N", 0.9966, 0.5383, 0.7214], ["Ga", 0.8449, 0.1765, 0.7477], ["N", 0.2895, 0.5438, 0.735], ["O", 0.9971, 0.2569, 0.7139], ["O", 0.8192, 0.919, 0.8004], ["O", 0.436, 0.9968, 0.8676], ["O", 0.336, 0.8015, 0.7033], ["Er", 0.488, 0.8081, 0.9404], ["Ga", 0.6684, 0.5021, 0.9417], ["Er", 0.135, 0.6322, 0.9336], ["O", 0.2604, 0.5951, 0.8357], ["O", 0.6689, 0.8418, 0.62], ["O", 0.3292, 0.1629, 0.9647], ["Er", 0.3522, 0.3299, 0.9365]]}, "definitions": "The barrier for holes is the channel's valence edge less the insulator's, and that for electrons is the insulator's conduction edge less the channel's. By our own rule, the glass's valence edge passes over one filled level for every 20 anions, which in oxides usually puts it 0.2 to 0.7 eV under the highest, and with nitrogen can put it further. Its conduction edge passes over up to as many empty levels that are spread over fewer than ten atoms.", "run_times": ["r²SCAN and HSE06 on the channel's crystal in our DFT code (8 atoms): 8 s on 16 vCPUs (Intel Xeon).", "melt, quench and vibrations of the glass with PET-MAD, 6 runs (115 atoms): 1,894 to 1,980 s each on 4 vCPUs (AMD EPYC).", "r²SCAN relaxation of the glass in our DFT code, 6 runs (115 atoms): 188 to 830 s each on 16 vCPUs (AMD EPYC, Intel Xeon).", "levels of the glass in our DFT code, once with HSE06 and twice with dielectric-dependent PBE0, 6 runs (115 atoms): 333 to 628 s each on 16 vCPUs (AMD EPYC, Intel Xeon).", "melt and quench of the insulator on the channel with PET-MAD, 10 runs (289 atoms): 849 to 2,243 s each on 16 vCPUs (AMD EPYC, Intel Xeon).", "r²SCAN relaxation of the stack in our DFT code, 10 runs (385 atoms): 232 to 567 s each on 16 vCPUs (AMD EPYC, Intel Xeon)."]}